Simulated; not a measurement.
{"formula": "Sc4Pd2CuAg", "space_group": "R-3m", "property": "relaxed structure and formation energy", "method": {"name": "r²SCAN", "program": "dft", "known_error": "On alloys and other crystals with few anions or none in our tests, it missed measured formation enthalpies by 0.05 eV per atom and volumes by 1.5% on average. Its competing phases and elements may have used any of our builds. Put on one zero, their energies agreed within 0.13 meV per atom in nine of ten, but about one magnetic run in fifty ended in another state."}, "notes": ["A learned potential took the relaxation's first steps, and DFT finished it. No distortion of lower symmetry was looked for, except any that an order of spins or orbitals brings, so the crystal may be unstable against one.", "The hull is built from a list of measured and predicted phases of these elements, in the same method. Most of those were relaxed by a learned potential and then loosely by DFT, which in a few left the potential's cell as it was.", "In our tests the cohesive energies of 22 transition metals missed by 0.4 eV per atom on average, and a compound carries its elements' errors in proportion.", "The states at the Fermi level are averaged over about 0.1 eV.", "A label such as Sc1 counts that element's sites, in the structure's order.", "The formation energy is relative to hcp Sc (ferromagnetic in r²SCAN, unlike the real metal; the moments lower that metal by about 40 meV per Sc atom), fcc Pd (ferromagnetic in r²SCAN, unlike the real metal; the moments lower that metal by about 10 meV per Pd atom), fcc Cu and fcc Ag.", "Our list of phases has no other structure of this formula, so none was compared."], "values": {"formation_energy_eV_per_atom": -0.58, "energy_above_hull_meV_per_atom": 9, "cohesive_energy_eV_per_atom": 4.46, "band_gap_eV": 0.0, "states_at_fermi_level_per_eV_per_atom": 0.7, "unenhanced_sommerfeld_coefficient_mJ_per_K2_per_mol_of_atoms": 1.65, "density_g_per_cm3": 6.46, "volume_Å3_per_atom": 18.13, "magnetic_order": "none", "dimensions_of_bonding": 3, "is_polar": false, "nearest_neighbours_Å": {"Sc–Cu": 2.79, "Sc–Pd": 2.81, "Sc–Ag": 2.89}, "neighbours": {"Sc1": "1 Cu at 2.79 Å, 4 Pd (3 at 2.83 and 1 at 2.93 Å), 3 Ag at 2.89 Å and 6 Sc (3 at 3.31 and 3 at 3.40 Å)", "Sc2": "4 Pd (1 at 2.81 and 3 at 2.90 Å), 3 Cu at 2.84 Å, 1 Ag at 2.94 Å and 6 Sc (3 at 3.23 and 3 at 3.31 Å)", "Pd": "8 Sc at 2.81 to 2.93 Å, 3 Ag at 3.30 Å and 3 Cu at 3.32 Å", "Cu": "8 Sc (2 at 2.79 and 6 at 2.84 Å) and 6 Pd at 3.32 Å", "Ag": "8 Sc (6 at 2.89 and 2 at 2.94 Å) and 6 Pd at 3.30 Å"}, "lowest_mixture_of_other_formulas": [{"formula": "Sc3Pd2Ag", "space_group": "P4/mmm", "share_of_atoms": 0.65, "formation_energy_eV_per_atom": -0.695, "structure_is_by_analogy": true}, {"formula": "Sc6PdCu5", "space_group": "Cmmm", "share_of_atoms": 0.3, "formation_energy_eV_per_atom": -0.378, "structure_is_from": "Alexandria"}, {"formula": "Sc3PdAg2", "space_group": "P4/mmm", "share_of_atoms": 0.05, "formation_energy_eV_per_atom": -0.478, "structure_is_from": "Alexandria"}], "energy_above_that_mixture_meV_per_atom": 9}, "structure": {"cell": {"a": 4.68, "c": 22.936}, "sites": [["Sc", "6c", 0, 0, 0.1215], ["Sc", "6c", 0, 0, 0.3718], ["Pd", "6c", 0, 0, 0.2491], ["Cu", "3a", 0, 0, 0], ["Ag", "3b", 0, 0, 0.5]], "relaxed_in": "r²SCAN", "before_relaxation": {"source": "a calculated one from the Alexandria database", "space_group": "R-3m", "cell": {"a": 4.712, "c": 23.138}, "sites": [["Sc", "6c", 0, 0, 0.1216], ["Sc", "6c", 0, 0, 0.3719], ["Pd", "6c", 0, 0, 0.2493], ["Cu", "3a", 0, 0, 0], ["Ag", "3b", 0, 0, 0.5]]}}, "notes_on_the_results": {"notes": ["No lower state came from starting with parallel or opposed spins."]}, "run_times": {"relaxation_and_ground_state": ["The learned potential PET-MAD, first guess at the structure, which DFT may not use (8 atoms): 12 s on 4 vCPUs (AMD EPYC).", "r²SCAN single point, 11 runs: from 10 s (8 atoms, 256 k-points, light settings) to 32 s (16 atoms, 128 k-points, spin-polarised, light settings) on 4 vCPUs (AMD EPYC), summing to 3.4 min.", "r²SCAN relaxation (8 atoms, 256 k-points, 5 steps): 14 s on 4 vCPUs (AMD EPYC).", "r²SCAN single point with band energies (8 atoms, 338 k-points, bands at 154 k-points): 24 s on 4 vCPUs (AMD EPYC).", "Together these used 17 vCPU-minutes."]}}